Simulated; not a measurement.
{"formula": "Ba3CrTa2O9", "space_group": "C2/m", "property": "altermagnetism and spin splitting", "method": {"name": "r²SCAN+U (U = 1 eV on Cr)", "program": "dft", "known_error": "Its classing of a given order agreed with a second analysis for all 137 antiferromagnets in our tests, so it is as sure as the calculated order and structure."}, "notes": ["These values belong to the calculated collinear order, which may well not be the real one, and another order would have others.", "The values leave out spin–orbit coupling.", "The remaining notes are on the crystal's structure and ground state.", "In our tests on oxides, the gap in r²SCAN with a U missed measured ones by 0.5 eV on average, and was about as often too wide as too narrow.", "r²SCAN+U can choose the wrong magnetic order, or give one to a crystal that really has none.", "With a U, an order of the d orbitals can distort a crystal far more than it really does."], "caution": "The crystal's structure or ground state is in some doubt; see the notes after the results.", "structure": {"cell": {"a": 10.263, "b": 5.708, "c": 7.174, "beta": 93.49}, "sites": [["Ba", "2a", 0, 0, 0], ["Ba", "4i", 0.3308, 0, 0.6629], ["Cr", "2c", 0, 0, 0.5], ["Ta", "4i", 0.3385, 0, 0.1735], ["O", "2b", 0, 0.5, 0], ["O", "4e", 0.25, 0.25, 0], ["O", "4i", 0.1892, 0, 0.3179], ["O", "8j", 0.0769, 0.2537, 0.6778]], "relaxed_in": "r²SCAN+U (U = 1 eV on Cr)", "starting_structure": "a calculated one from the Open Quantum Materials Database"}, "values": {"is_altermagnet": false, "largest_spin_moment_within_a_sphere_μB": 3.08}, "ground_state": {"method": "r²SCAN+U", "program": "dft", "energy_above_hull_meV_per_atom": 14, "magnetic_order": "antiferromagnetic"}, "notes_on_the_results": {"notes": ["In the calculated order, spins are opposed in all of the Cr–Cr pairs at 5.71 Å and in half at 5.87 Å. The real crystal's pattern can be another.", "It isn't an altermagnet, since a translation takes one spin's atoms to the other's, which makes the two spins' bands the same at every k-point. None of the orders that were searched is one.", "The remaining notes are on the crystal's structure and ground state.", "The crystal's relaxation began in space group P-3m1 with 15 atoms in the primitive cell, and didn't keep that symmetry.", "The lowest calculated mixture of competing phases rests on the fitted energy of Cr, with which that metal's compounds are usually off by 0.1 eV for each of its atoms, and seldom by over 0.3. Alloys and other metal-rich compounds of Cr are left out in r²SCAN+U, and one of them might lower the mixture."]}}